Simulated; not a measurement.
{"formula": "PbCr3(BO3)4", "space_group": "R32", "property": "Bader charges", "method": {"name": "r²SCAN+U (U = 1 eV on Cr), with Bader's analysis of the density", "program": "our DFT code", "known_error": "In our tests on over 100 crystals, our DFT code's and VASP's mean charges of an element differed by 0.01 e in the median, and by about 0.3 e at most, in perchlorates, where our DFT code's match a calculation with all the electrons."}, "notes": ["A Bader charge is not an oxidation state: in a salt it's usually smaller, and in an alloy it also counts how the atoms share the space.", "Our own script averages the atoms' charges, and gives any maximum of the density on a bond between two like atoms of a non-metal or metalloid to those atoms.", "Electrons between the atoms, as in an electride, count as an atom's unless the density has a maximum there.", "The values leave out spin–orbit coupling.", "The remaining notes are on the crystal's structure and ground state.", "r²SCAN+U can choose the wrong magnetic order, or give one to a crystal that really has none."], "caution": "The crystal's structure or ground state is in some doubt; see the notes after the results.", "structure": {"cell": {"a": 9.535, "c": 7.509}, "sites": [["Pb", "3a", 0, 0, 0], ["Cr", "9d", 0.5563, 0, 0], ["B", "3b", 0, 0, 0.5], ["B", "9e", 0.4429, 0, 0.5], ["O", "9e", 0.5877, 0, 0.5], ["O", "9e", 0.8551, 0, 0.5], ["O", "18f", 0.0314, 0.2214, 0.1879]], "relaxed_in": "r²SCAN+U (U = 1 eV on Cr)", "starting_structure": "a calculated one from the Alexandria database"}, "values": {"mean_charges_e": {"Pb": 1.68, "Cr": 1.98, "B": 2.42, "O": -1.44}, "mean_basin_volumes_Å3": {"Pb": 17.5, "Cr": 7.6, "B": 1.5, "O": 12.6}}, "ground_state": {"method": "r²SCAN+U", "program": "our DFT code", "energy_above_hull_meV_per_atom": 40, "magnetic_order": "ferromagnetic"}, "notes_on_the_results": {"notes": ["The remaining notes are on the crystal's structure and ground state.", "The crystal comes out as a metal with its U, which suits insulators: a U favours moments, and an order of charges or orbitals that would open a gap can be missed."]}, "run_times": {"this_property": ["Our DFT code, r²SCAN+U single point with Bader charges (20 atoms, 8×8×8 k-mesh, spin-polarised): 72 s on 16 vCPUs (Intel Xeon)."]}}